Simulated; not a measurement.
{"formula": "LiSr2(CN2)Br3", "space_group": "Fd-3m", "property": "point defect", "of": {"defect": "Mg on Li's site"}, "method": {"name": "HSE06 supercell at one k-point, with the atoms held where r²SCAN left them after a search in PBEsol, and corrected for its size", "program": "VASP 6.6.1, with our DFT code for the band gap and the permittivities, and pydefect 0.10.1 for the correction"}, "notes": ["Charges from +1 to −1 were calculated, in a supercell of 72 atoms whose images lie 10.3 Å apart. There, at one mean-value k-point, away from Γ, VASP relaxed eleven defect structures with PBEsol, and then, with r²SCAN, the best at each charge that the defect held. A relaxation stops, often at its first step in the second functional, once it is predicted to gain under 4 meV more in the first or 8 meV in the second, and that gain is counted. One that runs out of steps may have up to 50 meV left. The size correction (after Kumagai and Oba) uses a static permittivity of 12.5.", "This Mg has its usual valence at a charge of +1, so at −1 the last electrons may be trapped on the host's atoms beside it, or lie in its own 3s shell. Only the nearest neighbours are listed, so longer bonds may be left out.", "The remaining notes are on the crystal's structure and ground state.", "The gap in r²SCAN is typically 20 to 30% too narrow, by our tests."], "caution": "Some of these results are doubtful; see the notes after them.", "structure": {"origin_choice": 2, "cell": {"a": 14.632}, "sites": [["Li", "16c", 0, 0, 0], ["Sr", "32e", 0.2783, 0.2783, 0.2783], ["C", "16d", 0.5, 0.5, 0.5], ["N", "32e", 0.4517, 0.4517, 0.4517], ["Br", "48f", 0.3211, 0.125, 0.125]], "relaxed_in": "r²SCAN", "starting_structure": "a calculated one from the Materials Project"}, "values": {"host_band_gap_eV": 5.22, "stable_charges": null, "transition_levels": [{"charges": "+1/-1", "above_valence_band_eV": null, "below_conduction_band_eV": null}]}, "ground_state": {"method": "r²SCAN", "program": "our DFT code", "energy_above_hull_meV_per_atom": 0, "magnetic_order": "none"}, "notes_on_the_results": {"notes": ["VASP then ran HSE06 on three of the defect's structures and on the perfect cell, with the atoms held. Those are the states that were stable in r²SCAN or might become so, and the hybrid hasn't tested any other charge. The valence-band top is the perfect cell's highest level, moved by r²SCAN's step from its k-point to the true top, and the gap of 5.2 eV is HSE06's by our DFT code.", "As the Fermi level rises through the gap, the defect's charge seems to go from +1 to −1. (+1/−1) isn't settled: at a charge of 0, the study in r²SCAN, with self-interaction taken out, traps its electron, and the hybrid binds it less than that study does, and by under 0.6 eV if at all, on a structure from that study. Whatever that state's energy, the charges +1 and −1 cross 4.53 eV above the valence-band top and 0.69 eV below the conduction-band bottom, so the donor level is at least that deep. The charge of −1 may not be stable at all, since the state at a charge of 0 may lie lower.", "Counting from the valence-band top, the study from r²SCAN's energies, in the same gap, has (+1/0) at 4.13 eV. That study's energy at a charge of 0 isn't plain r²SCAN's, whose self-interaction tends to spread a carrier. The trapped electron's energy is taken from its orbital, as calculated in the same structure without that carrier. Not all of that study's levels are settled.", "At a charge of +1, it has 6 Br at 2.69 Å, where Li had 6 Br at 2.79 Å. At a charge of −1, it has 6 Br at 3.18 to 3.21 Å, where Li had 6 Br at 2.79 Å.", "With self-interaction taken out, the study in r²SCAN traps an electron 1.09 eV from the conduction-band bottom, at a charge of 0. Methods can differ by half an eV or more on such a carrier, even on one structure.", "These further numbers aren't settled. A state at a charge of 0 isn't counted, since a carrier is bound less than in r²SCAN with its self-interaction taken out. If it is counted, then by HSE06's own states, at +1, 0 and −1, the metastable (+1/0) lies 0.54 eV below the conduction-band bottom.", "No starting structure put a second electron into the first one's distortion, so a state with two may lie lower than any here, which would deepen its level or add one.", "HSE06 often makes so wide a gap too narrow, by a few tenths of an eV or, in the widest, by over 2 eV, so levels may lie further from one edge or both than is given, and one just inside the true gap may be missed."], "on_the_method": {"known_error": "Twenty donors' levels were 0.13 eV from measured ones on average, but the eight deeper than 0.1 eV were 0.3 off and the worst 1.2."}}, "run_times": {"this_property": ["Our DFT code, r²SCAN single point (36 atoms, 16 k-points): 15 s on 4 vCPUs (Intel Xeon).", "Our DFT code, HSE06 single point (36 atoms, 2×2×2 k-mesh): 86 s on 16 vCPUs (Intel Xeon).", "Our DFT code, r²SCAN single point with band energies (36 atoms, 3×3×3 k-mesh, bands at 4 k-points): 48 s on 4 vCPUs (Intel Xeon).", "Our DFT code, r²SCAN DFPT Γ-point phonons, permittivity and Born charges with their ground state (36 atoms, 16 k-points, further k-points of its own for the field's response): 2.1 min on 16 vCPUs (Intel Xeon).", "pydefect, finite-size charge corrections, 16 runs: 2 to 4 s each on 4 vCPUs, summing to 44 s.", "Its runs, timed or not, include those on the perfect crystal, and the semilocal search for the defect's structures."]}}